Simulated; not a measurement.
{"series": "recombinative desorption, as the reaction changes (crystal: Si; face: (001)-2×1; cover of the other sites: none; site: the two atoms of one dimer; strain: strained by −3.0% in its plane)", "what_changes": "the reaction", "about": "These values are gathered from the members' own records, and the series may have further members that aren't given here. A pair of members is compared in the methods that have both. The methods disagree on it if two put it in opposite orders, each by more than any stated margin, and it's otherwise too close to tell if one is within that margin. Signs are counted likewise. A percentage is null where the mean size is within the margin. Agreement between methods doesn't show that they're right.", "quantities": [{"quantity": "the largest rise on the whole way from the reactants to the products, any desorption included, in eV", "methods_and_checks": ["Plane-wave PAW DFT on slabs in the DFT code, with no zero-point terms. A learned potential proposed the structures, r²SCAN+rVV10 converged them, and any other method is a single point on those. This sort of step missed our check against measurements. Against 6 measured barriers to the desorption of H₂ from Si, Ge and diamond, and of HCl and HBr from Ge, with zero-point terms added and the lowest of our mechanisms for each, r²SCAN+rVV10 was off by 0.33 eV on average (15% of their mean size), and too high in 4. On the same structures the error was 0.34 eV (15%) in HSE06-D3(BJ), 0.43 eV (19%) in rev-vdW-DF2, 0.49 eV (21%) in RPBE. Of 8 differences over 0.3 eV between those cases, r²SCAN+rVV10 had the right sign in 8, and was off by 0.63 eV (39%) on average. Most of the references rest on desorption peaks with an assumed prefactor, and are uncertain by about 15%. The largest misses, on diamond, are each for one mechanism. RPBE has no dispersion term, so can put a state that dispersion binds, as it does a large adsorbed molecule, far too high. The methods' agreement is therefore also counted without it."], "members": [{"member": "Cl* + H* → HCl(g), at the two atoms of one dimer (Si–Cl and Si–H)", "note": "No saddle was found.", "r²SCAN+rVV10": 2.85, "HSE06-D3(BJ)": 2.79, "rev-vdW-DF2": 2.59, "RPBE": 2.22}, {"member": "H* + H* → H₂(g), at the two atoms of one dimer (Si–H and Si–H)", "r²SCAN+rVV10": 2.45, "HSE06-D3(BJ)": 2.41, "rev-vdW-DF2": 2.29, "RPBE": 2.29}], "agreement": {"margin": 0.03, "all methods but RPBE": {"on_each_member's_sign": {"agree": 2, "disagree": 0}, "on_each_pair's_order": {"agree": 1, "disagree": 0}}, "all methods": {"on_each_member's_sign": {"agree": 2, "disagree": 0}, "on_each_pair's_order": {"agree": 0, "disagree": 1}}, "HSE06-D3(BJ) against r²SCAN+rVV10": {"on_each_member's_sign": {"agree": 2, "disagree": 0}, "on_each_pair's_order": {"agree": 1, "disagree": 0}, "mean_difference": -0.05, "mean_absolute_difference_as_percent_of_the_mean_size": 1.9, "mean_absolute_difference_in_changes_between_members_as_percent_of_their_mean_size": 5.0}, "rev-vdW-DF2 against r²SCAN+rVV10": {"on_each_member's_sign": {"agree": 2, "disagree": 0}, "on_each_pair's_order": {"agree": 1, "disagree": 0}, "mean_difference": -0.21, "mean_absolute_difference_as_percent_of_the_mean_size": 7.9, "mean_absolute_difference_in_changes_between_members_as_percent_of_their_mean_size": 25.0}, "RPBE against r²SCAN+rVV10": {"on_each_member's_sign": {"agree": 2, "disagree": 0}, "on_each_pair's_order": {"agree": 0, "disagree": 1}, "mean_difference": -0.395, "mean_absolute_difference_as_percent_of_the_mean_size": 14.9, "mean_absolute_difference_in_changes_between_members_as_percent_of_their_mean_size": 117.5}}}, {"quantity": "the reaction energy, in eV", "methods_and_checks": ["Plane-wave PAW DFT on slabs in the DFT code, with no zero-point terms. A learned potential proposed the structures, r²SCAN+rVV10 converged them, and any other method is a single point on those. This sort of step missed our check against measurements. Against 6 measured barriers to the desorption of H₂ from Si, Ge and diamond, and of HCl and HBr from Ge, with zero-point terms added and the lowest of our mechanisms for each, r²SCAN+rVV10 was off by 0.33 eV on average (15% of their mean size), and too high in 4. On the same structures the error was 0.34 eV (15%) in HSE06-D3(BJ), 0.43 eV (19%) in rev-vdW-DF2, 0.49 eV (21%) in RPBE. Of 8 differences over 0.3 eV between those cases, r²SCAN+rVV10 had the right sign in 8, and was off by 0.63 eV (39%) on average. Most of the references rest on desorption peaks with an assumed prefactor, and are uncertain by about 15%. The largest misses, on diamond, are each for one mechanism. RPBE has no dispersion term, so can put a state that dispersion binds, as it does a large adsorbed molecule, far too high. The methods' agreement is therefore also counted without it."], "members": [{"member": "Cl* + H* → HCl(g), at the two atoms of one dimer (Si–Cl and Si–H)", "r²SCAN+rVV10": 2.85, "HSE06-D3(BJ)": 2.79, "rev-vdW-DF2": 2.59, "RPBE": 2.22}, {"member": "H* + H* → H₂(g), at the two atoms of one dimer (Si–H and Si–H)", "r²SCAN+rVV10": 2.02, "HSE06-D3(BJ)": 1.98, "rev-vdW-DF2": 1.75, "RPBE": 1.59}], "agreement": {"margin": 0.03, "all methods but RPBE": {"on_each_member's_sign": {"agree": 2, "disagree": 0}, "on_each_pair's_order": {"agree": 1, "disagree": 0}}, "all methods": {"on_each_member's_sign": {"agree": 2, "disagree": 0}, "on_each_pair's_order": {"agree": 1, "disagree": 0}}, "HSE06-D3(BJ) against r²SCAN+rVV10": {"on_each_member's_sign": {"agree": 2, "disagree": 0}, "on_each_pair's_order": {"agree": 1, "disagree": 0}, "mean_difference": -0.05, "mean_absolute_difference_as_percent_of_the_mean_size": 2.1, "mean_absolute_difference_in_changes_between_members_as_percent_of_their_mean_size": 2.4}, "rev-vdW-DF2 against r²SCAN+rVV10": {"on_each_member's_sign": {"agree": 2, "disagree": 0}, "on_each_pair's_order": {"agree": 1, "disagree": 0}, "mean_difference": -0.265, "mean_absolute_difference_as_percent_of_the_mean_size": 10.9, "mean_absolute_difference_in_changes_between_members_as_percent_of_their_mean_size": 1.2}, "RPBE against r²SCAN+rVV10": {"on_each_member's_sign": {"agree": 2, "disagree": 0}, "on_each_pair's_order": {"agree": 1, "disagree": 0}, "mean_difference": -0.53, "mean_absolute_difference_as_percent_of_the_mean_size": 21.8, "mean_absolute_difference_in_changes_between_members_as_percent_of_their_mean_size": 24.1}}}]}